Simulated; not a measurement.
{"formula": "CPONCl2", "space_group": "P2_1/c", "property": "orbital make-up of the electronic states", "method": {"name": "r²SCAN+rVV10, with Löwdin's projections of the states", "program": "our DFT code", "known_error": "In our tests on 61 crystals, our DFT code and VASP agreed within 0.05 eV on a centre and 1 point on a share nine times in ten, but another choice of orbitals often changes a share by 10 to 60% of itself, and typically moves a centre by 0.1 eV, or by 0.3 for an early metal's d and 0.7 for a metal's p."}, "notes": ["Our DFT code projects the states on free atoms' orbitals, made orthogonal by Löwdin's method, and our own script averages over energy, so counts and shares are approximate.", "A shell's centre is the mean energy of the middle 80% of its filled states, over all its element's atoms, and its marks are the means around their 10% and 90% points. Its count includes its share of the bonds, so a formally empty shell has one too.", "Energies are from the valence-band top, and states are counted down to −12 eV. A shell may have gaps between its marks, so its centre is a mean and needn't be a level. Weight in a distant band can pull a mark far out, and the centre too.", "The shares of the highest filled and the lowest empty state are means over any states that are degenerate with them. Those within 0.3 eV can differ, since a flatter band nearby can outweigh that state.", "The rest of the states lies in shells that aren't named, such as most elements' outer s, or in no orbital, as between the atoms.", "The remaining notes are on the crystal's structure and ground state.", "In a crystal of molecules, the gap in r²SCAN+rVV10 was typically 35 to 45% narrower than by G₀W₀ in our tests."], "caution": "Some of these results are doubtful; see the notes after them.", "values": {"filled_shells": {"C 2p": {"electrons_per_atom": 1.8, "centre_eV": -6.11, "lower_mark_eV": -7.4, "upper_mark_eV": -4.4}, "P 3p": {"electrons_per_atom": 2.1, "centre_eV": -4.14, "lower_mark_eV": -7.8, "upper_mark_eV": -0.4}, "O 2p": {"electrons_per_atom": 4.5, "centre_eV": -5.28, "lower_mark_eV": -7.6, "upper_mark_eV": -1.8}, "N 2p": {"electrons_per_atom": 4.0, "centre_eV": -4.78, "lower_mark_eV": -11.2, "upper_mark_eV": -1.3}, "Cl 3p": {"electrons_per_atom": 5.2, "centre_eV": -2.66, "lower_mark_eV": -5.7, "upper_mark_eV": -1.1}}, "shares_within_0.3_eV_of_the_valence_band_top_percent": {"Cl 3p": 35, "P 3p": 24, "N 2p": 11, "O 2p": 7, "C 2p": 2, "the rest": 21}, "shares_within_0.3_eV_of_the_conduction_band_bottom_percent": {"P 3p": 48, "Cl 3p": 24, "C 2p": 8, "O 2p": 4, "N 2p": 1, "the rest": 16}, "shares_of_the_highest_filled_state_percent": {"Cl 3p": 33, "P 3p": 24, "N 2p": 11, "O 2p": 8, "C 2p": 3, "the rest": 22}, "shares_of_the_lowest_empty_state_percent": {"P 3p": 51, "Cl 3p": 20, "C 2p": 12, "O 2p": 5, "N 2p": 1, "the rest": 12}}, "structure": {"cell": {"a": 10.678, "b": 6.124, "c": 7.569, "beta": 103.55}, "sites": [["C", "4e", 0.0854, 0.1333, 0.377], ["P", "4e", 0.2871, 0.0892, 0.9406], ["O", "4e", 0.004, 0.5362, 0.2023], ["N", "4e", 0.1767, 0.2259, 0.4715], ["Cl", "4e", 0.2496, 0.6529, 0.6144], ["Cl", "4e", 0.4471, 0.234, 0.106]], "relaxed_in": "r²SCAN+rVV10", "starting_structure": "a calculated one from the Materials Cloud three-dimensional crystals database, as copied in the data set Massive Atomic Diversity"}, "ground_state": {"method": "r²SCAN+rVV10", "program": "our DFT code", "energy_above_hull_meV_per_atom": 266, "magnetic_order": "none"}, "notes_on_the_results": {"notes": ["What a shell has below the lowest energy that is counted, as in the 2s bands of N, O and F, is left out, so its count can be short. That limit may run through a band here, so the marks and centres of N 2p may depend on it."]}, "run_times": {"this_property": ["Our DFT code, r²SCAN+rVV10 single point with density of states (24 atoms, 48 k-points, 432-point k-mesh for the density of states): 64 s on 16 vCPUs (Intel Xeon)."]}}